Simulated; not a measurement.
{"formula": "Na2Zn(OH)4", "space_group": "P2_1/c", "property": "surface energy and band edges", "of": {"face": "(0 1 0)", "termination": "H, with Na at 0.27 Å, H (out of OH2) at 0.47 Å, O at 0.61 Å, OH (out of OH2) at 0.80 Å and OH at 1.76 Å beneath it as cut"}, "method": {"name": "r²SCAN on a slab, with HSE06 for the band edges that are marked so", "program": "dft", "known_error": "In our tests on ten faces, ionisation energies were on average 0.4 eV off in HSE06 and 0.8 in r²SCAN, and up to 1.1 and 1.7 too low (MgO), and seven faces' affinities 0.3 and 0.4 eV off on average, and up to 0.9 and 1.2; the surface energy is untested."}, "notes": ["The band edges are the crystal's own, and leave out the face's states in the gap.", "The cut isn't flat, but goes round some atoms.", "The cut breaks 15.3 Na–O (2.27 to 2.53 Å) bonds per nm², besides 9.2 H···O (1.88 to 2.12 Å) hydrogen bonds, for the two new faces together.", "The slab is bare and stoichiometric. A learned potential (PET-OMat) chose its cut and starting positions, from which r²SCAN relaxed it, with its middle held. A reconstruction may have been missed.", "The remaining notes are on the crystal's structure and ground state.", "The gap in r²SCAN is typically 20 to 30% too narrow, by our tests."], "caution": "Some of these results are doubtful; see the notes after them.", "values": {"surface_energy_J_per_m2": 0.46, "ionisation_energy_eV": 4.82, "electron_affinity_eV": 0.87, "ionisation_energy_hse06_eV": 5.7, "electron_affinity_hse06_eV": 0.5, "gap_at_face_eV": 3.81, "empty_surface_states_below_conduction_bottom_eV": 0.14, "tensile_surface_stress_averaged_over_directions_N_per_m": 0.4, "outer_atoms_move_out_from_slab_middle_A": {"H": -0.08}}, "structure": {"cell": {"a": 7.775, "b": 6.411, "c": 10.917, "beta": 129.75}, "sites": [["Na", "4e", 0.0084, 0.0607, 0.2825], ["Na", "4e", 0.4852, 0.75, 0.9932], ["Zn", "4e", 0.1845, 0.246, 0.6319], ["O", "4e", 0.1291, 0.7338, 0.9456], ["O", "4e", 0.182, 0.174, 0.9603], ["O", "4e", 0.3283, 0.0228, 0.2895], ["O", "4e", 0.3259, -0.0076, 0.7593], ["H", "4e", 0.2092, 0.6724, 0.0503], ["H", "4e", 0.1827, 0.0233, 0.973], ["H", "4e", 0.2673, 0.602, 0.7253], ["H", "4e", 0.4526, 0.5283, 0.2628]], "relaxed_in": "r²SCAN", "starting_structure": "a measured one from the Crystallography Open Database", "slab": {"atoms": 132, "thickness_A": 19.2, "surface_cell": {"a": 7.77, "b": 8.43, "gamma": 84.6}}}, "ground_state": {"method": "r²SCAN", "program": "dft", "energy_above_hull_meV_per_atom": 0, "magnetic_order": "none"}, "notes_on_the_results": {"notes": ["Relaxing moves H atoms by up to 1.1 Å, so the values are of a face that has rearranged, and may no longer end as it was cut.", "The lowest of the face's empty states lies only 1.01 eV under the vacuum level, and so may reach well outside the face.", "Another cut of this face gives 0.47 J/m².", "The remaining notes are on the crystal's structure and ground state.", "Its volume ends 5% smaller than in the measured structure from which it began, which is beyond the usual error."]}, "run_times": {"this_property": ["The learned potential PET-OMat, first guess at the structure, which DFT may not use (44 atoms): 12 s on 4 vCPUs (Intel Xeon).", "The learned potential PET-OMat, screening and relaxations of candidate slabs, 5 runs: from 3.1 min (at most 128 atoms, 1 face) to 19 min (at most 200 atoms, 8 faces) on 16 vCPUs, summing to 36 min.", "r²SCAN relaxation in a fixed cell, 8 runs (cell with vacuum): from 31 s (88 atoms, 6 k-points, 6 steps) to 87 s (132 atoms, 9 k-points, 5 steps) on 16 vCPUs (Intel Xeon), summing to 6.6 min.", "r²SCAN single point, 15 runs: from 11 s (44 atoms, 36 k-points) to 73 s (132 atoms, 12 k-points, cell with vacuum) on 16 vCPUs, summing to 7.0 min.", "r²SCAN single point with band energies, 4 runs (132 atoms, cell with vacuum): from 79 s (9 k-points, bands at 20 k-points) to 1.8 min (12 k-points, bands at 16 k-points) on 16 vCPUs (Intel Xeon), summing to 6.2 min.", "r²SCAN single point with band energies, 2 runs (44 atoms, bands at 1 k-point): 19 s (18 k-points) and 21 s (16 k-points) on 4 vCPUs (Intel Xeon).", "HSE06 single point with band energies (44 atoms, 18 k-points, bands at 2 k-points): 36 s on 16 vCPUs (Intel Xeon).", "HSE06 single point, 4 runs (88 atoms, 4 k-points, cell with vacuum): 74 s to 2.4 min each on 16 vCPUs (Intel Xeon), summing to 6.4 min.", "Together these used 17 vCPU-hours.", "These runs were for 4 cuts of its faces together."]}}